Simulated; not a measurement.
{"formula": "CaGa2O(BO3)2", "space_group": "R32", "property": "orbital make-up of the electronic states", "method": {"name": "r²SCAN, with Löwdin's projections of the states", "program": "our DFT code", "known_error": "In our tests on 61 crystals, our DFT code and VASP agreed within 0.05 eV on a centre and 1 point on a share nine times in ten, but another choice of orbitals often changes a share by 10 to 60% of itself, and typically moves a centre by 0.1 eV, or by 0.3 for an early metal's d and 0.7 for a metal's p."}, "notes": ["Our DFT code projects the states on free atoms' orbitals, made orthogonal by Löwdin's method, and our own script averages over energy, so counts and shares are approximate.", "A shell's centre is the mean energy of the middle 80% of its filled states, over all its element's atoms, and its marks are the means around their 10% and 90% points. Its count includes its share of the bonds, so a formally empty shell has one too.", "What a shell has below the lowest energy that is counted, as in the 2s bands of N, O and F, is left out, so its count can be short.", "Energies are from the valence-band top, and states are counted down to −12 eV, or −17 for Ga 4s. A shell may have gaps between its marks, so its centre is a mean and needn't be a level. Weight in a distant band can pull a mark far out, and the centre too.", "The shares of the highest filled and the lowest empty state are means over any states that are degenerate with them. Those within 0.3 eV can differ, since a flatter band nearby can outweigh that state.", "The empty d shell of Ca is projected on for the shares, and not for the counts.", "The d shell of Ca is wide enough to take in part of the neighbours' states, so its weight in the filled states can be too high.", "The remaining notes are on the crystal's structure and ground state.", "The gap in r²SCAN is typically 20 to 30% too narrow, by our tests."], "caution": "Some of these results are doubtful; see the notes after them.", "structure": {"cell": {"a": 4.85, "c": 24.282}, "sites": [["Ca", "3a", 0, 0, 0], ["Ga", "6c", 0, 0, 0.4282], ["B", "6c", 0, 0, 0.2688], ["O", "3b", 0, 0, 0.5], ["O", "18f", 0.0198, 0.2923, 0.2708]], "relaxed_in": "r²SCAN", "starting_structure": "a calculated one, made by putting other elements into a structure from the Materials Project or the Crystallography Open Database and relaxing it with the learned potential PET-OMat"}, "values": {"filled_shells": {"Ga 4s": {"electrons_per_atom": 0.5, "centre_eV": -6.29, "lower_mark_eV": -7.6, "upper_mark_eV": -3.0}, "Ga 4p": {"electrons_per_atom": 0.8, "centre_eV": -3.62, "lower_mark_eV": -6.3, "upper_mark_eV": -0.8}, "B 2p": {"electrons_per_atom": 1.0, "centre_eV": -4.41, "lower_mark_eV": -6.0, "upper_mark_eV": -2.9}, "O 2p": {"electrons_per_atom": 5.0, "centre_eV": -2.6, "lower_mark_eV": -6.0, "upper_mark_eV": -0.4}}, "shares_within_0.3_eV_of_the_valence_band_top_percent": {"O 2p": 94, "Ga 4p": 3, "the rest": 3}, "shares_within_0.3_eV_of_the_conduction_band_bottom_percent": {"Ga 4s": 26, "Ga 4p": 7, "O 2p": 5, "Ca 3d": 1, "the rest": 61}, "shares_of_the_highest_filled_state_percent": {"O 2p": 96, "Ga 4p": 2, "the rest": 2}, "shares_of_the_lowest_empty_state_percent": {"Ga 4s": 25, "Ga 4p": 5, "O 2p": 4, "Ca 3d": 1, "the rest": 66}}, "ground_state": {"method": "r²SCAN", "program": "our DFT code", "energy_above_hull_meV_per_atom": 47, "magnetic_order": "none"}, "notes_on_the_results": {"notes": ["The rest of the states lies in shells that aren't named, such as most elements' outer s, or in no orbital, as between the atoms. At the conduction-band bottom it is so large that the named shells are a poor description. Most metals' empty p shells aren't projected on, so their neighbours' counts and shares take in part of that weight."]}, "run_times": {"this_property": ["Our DFT code, r²SCAN single point with density of states, 2 runs (12 atoms, 6×6×6 k-mesh, 14×14×14 k-mesh for the density of states): 23 to 26 s each on 16 vCPUs (AMD EPYC).", "Of these, the runs added for the analysis of the shells (methods run: r²SCAN) used 6.1 vCPU-minutes.", "Of these, the runs added for the analysis of the band edges (methods run: r²SCAN) used 6.9 vCPU-minutes.", "A calculation may also rest on runs that weren't added for it."]}}